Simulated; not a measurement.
{"material": "amorphous Sb₁₄Sn₁₀Te₇₆", "nominal_atomic_percent": {"Sb": 14.0, "Sn": 10.0, "Te": 76.0}, "how_its_cells_were_made": "A learned potential (a NEP) cooled 6 melts of about 100 atoms (starting temperature 1200 K) at 0.7 to 2.1 K/ps, under 0.3 GPa, and another, PET-MAD, annealed them. VASP, in r²SCAN+rVV10 without spin, then relaxed each glass's atoms and volume at 0 K. The melts were cooled under a load, which was chosen to bring six trial glasses near their measured densities. So fast a quench leaves more disorder than a real glass has, and the composition may really crystallise or unmix.", "cell": "Number 6 of 6. One cell's values scatter about the glass's.", "atoms_in_the_cell": {"Sb": 14, "Sn": 10, "Te": 76}, "structure": {"method": "A learned potential's quench, last relaxed in r²SCAN+rVV10 by our DFT code.", "cubic_cell_side_angstrom": 15.268, "positions_angstrom": {"Sb": [[8.56, 8.08, 7.51], [12.57, 11.14, 14.02], [9.05, 6.24, 13.28], [11.28, 14.05, 3.44], [13.82, 2.45, 9.88], [6.3, 14.25, 10.55], [14.53, 8.81, 10.56], [8.29, 0.34, 6.96], [0.4, 15.13, 13.2], [6.04, 10.11, 3.22], [10.53, 4.32, 4.05], [1.13, 12.92, 2.89], [12.22, 3.16, 13.79], [15.11, 7.81, 5.54]], "Sn": [[2.47, 2.17, 6.91], [6.17, 12.15, 6.87], [13.4, 0.69, 6.11], [5.07, 7.55, 14.08], [2.88, 7.15, 2.05], [11.38, 8.13, 3.62], [1.06, 9.29, 14.38], [7.89, 2.45, 11.12], [6.96, 5.85, 1.83], [6.46, 0.35, 14.57]], "Te": [[2.02, 10.32, 11.73], [8.29, 5.3, 8.27], [12.6, 6.63, 9.94], [3.74, 0.32, 0.9], [6.38, 12.64, 14.74], [0.76, 14.63, 5.36], [3.71, 9.52, 0.51], [13.24, 11.89, 3.0], [7.89, 15.07, 3.04], [1.45, 2.45, 13.67], [12.75, 0.99, 12.08], [9.88, 10.84, 13.11], [14.18, 14.94, 9.0], [11.63, 13.69, 6.32], [10.54, 9.2, 1.16], [6.13, 14.78, 5.22], [14.53, 8.9, 1.76], [3.98, 13.38, 2.59], [15.24, 12.33, 6.8], [6.16, 11.81, 12.13], [13.88, 12.28, 11.77], [8.09, 10.59, 5.16], [11.44, 2.04, 7.96], [12.96, 5.84, 3.34], [14.25, 5.23, 7.84], [0.62, 12.08, 15.19], [1.45, 5.52, 4.19], [5.32, 7.43, 3.8], [6.55, 6.25, 11.6], [3.53, 4.89, 5.99], [3.81, 8.23, 11.56], [2.42, 11.67, 7.99], [11.46, 6.36, 15.16], [12.55, 10.22, 5.17], [7.6, 3.48, 5.27], [5.56, 5.77, 8.26], [9.21, 11.64, 2.2], [5.0, 8.29, 6.93], [4.04, 2.27, 2.98], [12.11, 14.29, 0.32], [9.69, 4.49, 1.03], [1.07, 1.85, 3.24], [4.48, 0.5, 12.42], [8.61, 15.2, 12.09], [0.13, 15.17, 1.49], [8.37, 13.15, 8.49], [7.94, 9.19, 10.15], [2.73, 13.57, 13.83], [15.12, 3.19, 5.93], [13.42, 8.53, 13.34], [9.04, 6.79, 4.4], [10.74, 1.5, 0.35], [4.26, 5.21, 0.23], [7.1, 2.58, 2.69], [4.0, 10.82, 5.16], [1.25, 9.53, 3.66], [4.07, 14.02, 7.99], [6.52, 1.79, 8.69], [1.11, 8.71, 7.85], [12.63, 10.76, 9.74], [7.56, 8.18, 0.02], [1.84, 5.5, 9.2], [12.41, 1.5, 3.59], [1.84, 2.69, 9.79], [0.3, 6.49, 0.7], [5.71, 3.67, 12.4], [11.39, 8.33, 7.65], [1.29, 6.28, 11.85], [14.01, 5.02, 11.94], [9.4, 13.18, 15.06], [5.29, 10.23, 8.97], [14.67, 3.05, 0.12], [11.49, 4.66, 7.0], [10.12, 4.08, 11.33], [10.27, 8.34, 11.62], [1.31, 14.78, 10.44]]}}, "density": {"method": "The volume that VASP's r²SCAN+rVV10 gave after the learned potential's quench.", "known_error": "It was about 4% under the measured density in 32 chalcogenide glasses and films.", "g_per_cm3": 5.87}, "thermal_conductivity": {"method": "Calculated by the harmonic theory of Allen and Feldman, in r²SCAN+rVV10 without spin, by our plane-wave PAW DFT code. That relaxed the cell's atoms again at its volume, to 0.003 eV/Å, and found its force constants by perturbation theory, at 300 eV and Γ. They were interpolated to 4×4×4 wavevectors. The long-ranged forces of the Born charges are left out in this cell, where the filled and empty levels at that k-point, which may be a defect's, lie within 0.5 eV, and the levels there are smeared by 0.05 eV. A mode's diffusivity sums its couplings to the others by the heat flux, and we gave that sum's delta function a Gaussian's standard deviation of 0.26 meV, which is four spacings of the lower half of the modes. The modes have Bose–Einstein statistics, and the structure is frozen at every temperature. Anharmonicity, the long free paths of sound waves, any electrons' heat and a film's interfaces are left out.", "known_error": "It usually reads low, and it failed its check on changes. For about 35 chalcogenide glasses and films at room temperature, it gave a median of about 0.75 of the measured value, and 0.6 to 1.15 for eight in ten. Most bulk selenides read about 0.7, as did Ge₂Sb₂Te₅, the best-measured film, while one laboratory's films and two Te-rich glasses mostly read high. It followed the changes among bulk Ge–Ga–Se glasses, but among like tellurides it did worse than assuming none. Other temperatures are unchecked, and many such glasses soften or crystallise below 600 K.", "at_300_k_w_per_m_k": 0.153, "along_x_y_and_z_at_300_k_w_per_m_k": [0.144, 0.155, 0.161], "by_temperature_w_per_m_k": {"100 K": 0.144, "150 K": 0.15, "200 K": 0.152, "250 K": 0.153, "300 K": 0.153, "400 K": 0.154, "500 K": 0.154, "600 K": 0.154}}, "notes_on_the_results": {"remarks": ["3 of the 6 melts showed Bragg peaks at first, and ended amorphous only when cooled again, faster."]}, "run_times": ["r²SCAN+rVV10 relaxation, perturbation theory and Allen–Feldman sums in our DFT code (100 atoms): 3,200 s on 16 vCPUs (AMD EPYC)."]}